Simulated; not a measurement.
{"formula": "Ta10SeS3", "space_group": "P4mm", "property": "one free layer's structure and bands, and the energy to peel it off the crystal", "method": {"name": "r²SCAN+rVV10", "program": "dft", "known_error": "In our tests its exfoliation energies lay within the wide scatter of measurements for three crystals and 35% under the one measurement for a fourth, and of gapless layers only graphene has been compared, whose work function it put 0.3 eV too low."}, "notes": ["The layer is polar, so its work functions are for its lower face and then its upper one, by the heights in its structure.", "The layer's values leave out spin–orbit coupling.", "The shortest contact between the crystal's layers is Se–S.", "The layer was relaxed with about 14 Å of vacuum between its images, keeping its symmetry, and wasn't tested for distortions or unstable vibrations. Its cell is converged to about 0.3% by its stress, with any steps made between relaxations in fixed cells.", "The space group and the ground state are the bulk crystal's, as are the sizes of the errors in the later notes, though their warnings about the method hold for the layer too."], "values": {"exfoliation_energy_meV_per_Å2": 40.8, "exfoliation_energy_meV_per_atom": 32, "layer_band_gap_eV": 0.0, "layer_states_at_fermi_level_per_eV_per_atom": 0.55, "layer_work_function_eV": [3.84, 3.98], "layer_step_in_vacuum_level_eV": 0.14, "layer_magnetic_order": "none", "layer_thickness_between_outermost_nuclei_Å": 19.69, "layer_strain_when_freed_percent": 0.0, "layer_spacing_in_the_crystal_Å": 22.23, "shortest_contact_between_layers_Å": 3.46}, "structure": {"free_layer": {"layer_group_in_its_standard_setting": "p4mm", "cell": {"a": 3.309, "b": 3.309, "gamma": 90.0}, "columns": ["element", "x", "y", "height_Å"], "atoms": [["Ta", 0.5, 0.5, -8.578], ["Ta", 0.0, 0.0, -6.946], ["Ta", 0.5, 0.5, -5.336], ["Ta", 0.0, 0.0, -3.72], ["Ta", 0.5, 0.5, -1.986], ["Ta", 0.0, 0.0, 2.177], ["Ta", 0.5, 0.5, 3.911], ["Ta", 0.0, 0.0, 5.529], ["Ta", 0.5, 0.5, 7.133], ["Ta", 0.0, 0.0, 8.81], ["Se", 0.0, 0.0, -9.843], ["S", 0.0, 0.0, -1.025], ["S", 0.5, 0.5, 1.216], ["S", 0.5, 0.5, 9.843]], "relaxed_in": "r²SCAN+rVV10"}, "bulk_crystal": {"cell": {"a": 3.309, "c": 22.229}, "sites": [["Ta", "1a", 0, 0, 0], ["Ta", "1a", 0, 0, 0.1453], ["Ta", "1a", 0, 0, 0.4109], ["Ta", "1a", 0, 0, 0.5616], ["Ta", "1a", 0, 0, 0.7108], ["Ta", "1b", 0.5, 0.5, 0.0726], ["Ta", "1b", 0.5, 0.5, 0.2232], ["Ta", "1b", 0.5, 0.5, 0.4889], ["Ta", "1b", 0.5, 0.5, 0.634], ["Ta", "1b", 0.5, 0.5, 0.9252], ["Se", "1a", 0, 0, 0.8697], ["S", "1a", 0, 0, 0.2666], ["S", "1b", 0.5, 0.5, 0.3677], ["S", "1b", 0.5, 0.5, 0.7548]], "relaxed_in": "r²SCAN+rVV10", "starting_structure": "a calculated one from the Alexandria database"}}, "ground_state": {"method": "r²SCAN+rVV10", "program": "dft", "energy_above_hull_meV_per_atom": 30, "magnetic_order": "none"}, "run_times": {"this_property": ["r²SCAN+rVV10 single point, 6 runs (14 atoms): from 8 s (289 k-points, cell with vacuum) to 87 s (867 k-points) on 16 vCPUs, summing to 2.8 min.", "r²SCAN+rVV10 relaxation in a fixed cell, 2 runs (14 atoms, 289 k-points, cell with vacuum): 18 s (8 steps) and 31 s (4 steps) on 16 vCPUs.", "r²SCAN+rVV10 single point with band energies (14 atoms, 289 k-points, bands at 108 k-points, cell with vacuum): 19 s on 16 vCPUs (AMD EPYC).", "Together these used 62 vCPU-minutes."]}}